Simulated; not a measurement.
{"formula": "VOF3", "space_group": "P2_1/c", "property": "point defect", "of": {"defect": "N on O's site"}, "method": {"name": "r²SCAN+rVV10 supercell at one k-point, searched from several starting structures in PBEsol, corrected for its size, and set against HSE06's band edges", "program": "VASP 6.6.1, with our DFT code for the band edges and the permittivity, and pydefect 0.10.1 for the correction", "known_error": "Twenty-four acceptors' levels were 0.26 eV from measured ones on average, and mostly too deep; formation energies were 0.5 eV off for Schottky and Frenkel pairs, nearly all in halides, and a like calculation of neutral oxygen vacancies was 0.8 eV off."}, "notes": ["Charges from +3 to −1 were calculated, in a supercell of 80 atoms whose images lie 10.7 Å apart. There, at one mean-value k-point, away from Γ, VASP relaxed 17 defect structures with PBEsol, and then, with r²SCAN+rVV10, the best at each charge that the defect held. A relaxation stops, often at its first step in the second functional, once it is predicted to gain under 4 meV more in the first or 8 meV in the second, and that gain is counted. One that runs out of steps may have up to 50 meV left. The size correction (after Kumagai and Oba) uses a static permittivity of 3.7 to 6.4 by axis.", "Each charge's spin was chosen at a k-point that splits degenerate levels, and in PBEsol unless another came close there, so a higher one may be the true one. Only the nearest neighbours are listed, so longer bonds may be left out.", "The remaining notes are on the crystal's structure and ground state.", "In our tests on thirteen oxides of pentavalent V, the gap in r²SCAN was from 13% narrower than the measured one to 30% wider, and more often wider."], "caution": "Some of these results are doubtful; see the notes after them.", "values": {"stable_charges": null, "transition_levels": null, "formation_energy_with_fermi_level_at_valence_band_top_eV": null, "formation_energy_with_fermi_level_in_mid_gap_eV": null}, "structure": {"cell": {"a": 5.483, "b": 4.991, "c": 9.255, "beta": 91.19}, "sites": [["V", "4e", 0.1746, 0.0836, 0.3758], ["O", "4e", 0.3029, 0.1664, 0.9406], ["F", "4e", 0.0478, 0.2066, 0.2102], ["F", "4e", 0.1537, 0.6365, 0.0458], ["F", "4e", 0.4105, 0.6105, 0.8146]], "relaxed_in": "r²SCAN+rVV10", "starting_structure": "a measured one from the Crystallography Open Database"}, "ground_state": {"method": "r²SCAN+rVV10", "program": "our DFT code", "energy_above_hull_meV_per_atom": 0, "magnetic_order": "none"}, "notes_on_the_results": {"notes": ["The band edges are HSE06's, by our DFT code, 5.4 eV apart. Aligned by the mean electrostatic potential, HSE06's valence-band top lies 0.89 eV below r²SCAN+rVV10's, and its conduction-band bottom 0.77 eV above r²SCAN+rVV10's, whose gap is 3.74 eV with the supercell's settings. Unless it is said below, a deep level stays put while those edges move, so its depth changes by that edge's shift.", "The defect's levels aren't settled, since at a charge of +3 and +1 a run didn't finish or didn't settle.", "The study goes on without counting those runs of the defect, so none of the numbers below is settled. As the Fermi level rises through the gap, the defect's charge goes from +3 to +2, then +1, then 0, then −1. (+3/+2) lies 0.41 eV above the valence-band top and 4.99 eV below the conduction-band bottom. (+2/+1) lies 1.18 eV above the valence-band top and 4.21 eV below the conduction-band bottom. (+1/0) lies 2.17 eV above the valence-band top and 3.23 eV below the conduction-band bottom. (0/−1) lies 3.97 eV above the valence-band top and 1.43 eV below the conduction-band bottom. A missing state could only deepen the acceptor level.", "At a charge of −1, it has 1 V at 1.57 Å, where O had 1 V at 1.55 Å. At a charge of 0, with one unpaired electron and 79% of the atoms' spin on one N, it has 1 V at 1.67 Å, where O had 1 V at 1.55 Å. At a charge of +1, with two unpaired electrons and 81% of the atoms' spin on one N, it has 1 V at 1.86 Å, where O had 1 V at 1.55 Å. At a charge of +2, with one unpaired electron and 69% of the atoms' spin on one N, it has 1 F at 1.38 Å, where O had 1 V at 1.55 Å (of which 1 V is now 1.91 Å away), and lies 1.0 Å off the site, and one F atom has moved 0.8 Å off its site. At a charge of +3, it has 2 F at 1.40 to 1.44 Å, where O had 1 V at 1.55 Å (of which 1 V is now 2.07 Å away), and lies 1.4 Å off the site, and one F atom has moved 0.9 Å towards the defect's site.", "Formation energy, not settled: 5.06 eV with the Fermi level in mid-gap (1.30 eV at the valence-band top and 3.63 eV at the conduction-band bottom), with chemical potentials, counted from the elements at 0 K, of −1.03 eV for N and −1.05 eV for O, in equilibrium with N₂ gas at 1000 K and 1 bar, solid VF₄ and solid VOF₂ from our own calculations. By these energies the crystal can't form from F₂ and O₂ at 1000 K and 1 bar (−1.09 eV for F and −1.10 eV for O), so the growth that needs the least of those gases is taken, whether or not it is the best.", "At a charge of −1 the defect can capture a hole from the valence-band top, which frees 3.97 eV. Its luminescence isn't settled, since its levels aren't, so these numbers are only for information. The atoms then move, by 1.8 amu^½ Å in mass-weighted distance, and give 0.90 eV to phonons, so the emission peaks at 3.07 eV. Of that relaxation, 0.31 eV is the correction for the cell's size, mostly for the ions' polarisation beyond it. The motion and its forces are only those within the cell. By the forces that set off that motion, the phonons' mean energy is 87 meV, and so the Huang–Rhys factor is 10. That makes the band 0.66 eV wide at half its height in the cold, and 0.68 eV at 300 K. The two states' parabolas cross 2.6 eV up, which is the classical barrier to capture without light. Any error in HSE06's gap passes into these energies.", "At a charge of +3 and +1 at least one starting structure didn't settle, or rearranged the whole cell, and is left out."]}, "run_times": {"this_property": ["Our DFT code, r²SCAN single point (20 atoms, 36 k-points): 10 s on 4 vCPUs (AMD EPYC).", "Our DFT code, r²SCAN single point (20 atoms, 150 k-points): 8 s on 16 vCPUs (AMD EPYC).", "Our DFT code, r²SCAN single point with band energies, 2 runs (20 atoms, 36 k-points): 7 s (bands at 46 k-points) and 9 s (bands at 93 k-points) on 16 vCPUs (AMD EPYC).", "Our DFT code, r²SCAN single point with band energies (20 atoms, 72 k-points, bands at 4 k-points): 16 s on 4 vCPUs (AMD EPYC).", "Our DFT code, HSE06 single point with band energies (20 atoms, 24 k-points, bands at 5 k-points): 71 s on 16 vCPUs (AMD EPYC).", "Our DFT code, r²SCAN DFPT Γ-point phonons, permittivity and Born charges with their ground state (20 atoms, 36 k-points, further k-points of its own for the field's response): 46 s on 16 vCPUs (AMD EPYC).", "pydefect, finite-size charge corrections, 17 runs: 2 to 3 s each on 4 vCPUs (AMD EPYC), summing to 39 s.", "Its runs, timed or not, include those on the perfect crystal, and any on an element, but not those behind its hull of competing phases."]}}